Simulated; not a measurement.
{"formula": "Pt2VGa", "space_group": "P4/mmm", "property": "optical response and colour of a metal", "method": {"name": "r²SCAN", "program": "dft", "known_error": "In our tests on 21 metals, its reflectance near 633 nm missed the measured one by 4 percentage points in the median, but by 19 to 28 in copper, TiN and AuAl₂, and in an earlier test by 38 in VN."}, "notes": ["The spectrum is that of independent particles, without local fields or spin–orbit coupling. The free electrons' damping isn't calculated, but taken as 0.1 eV. The transitions between bands are smeared by 0.1 eV, and their lifetimes, which would smooth peaks and dips, are left out.", "A reflectance is a flat surface's at normal incidence, and the colour is that of its mirror reflection in daylight. They and ε are means over polarisations. The film is free-standing and has that mean ε, and the sunlight is AM1.5G. The sphere is far smaller than the wavelength, and a value for a range is a mean over photon energy. The dip is the lowest clear local minimum from 390 to 750 nm, and its place is only rough.", "These are the figures of the magnetic order that is given, and can change much with that order. The plasma energy and colour can be far off if the moments are false.", "The lowest plasmon is taken as the first energy at which ε₁ rises through zero with an ε₂ under 2, or under 5 if that zero is sharp. The strongest peak of energy loss can lie far higher. Over 8 eV ε₁ often grazes zero, so the plasmon can be many eV wide, and another zero could have counted. Its energy hasn't been tested against measurement.", "The remaining notes are on the crystal's structure and ground state.", "r²SCAN can give a metal moments that are too large, or that the real one lacks, and can choose the wrong order."], "structure": {"cell": {"a": 2.801, "c": 7.451}, "sites": [["Pt", "2g", 0, 0, 0.2585], ["V", "1c", 0.5, 0.5, 0], ["Ga", "1d", 0.5, 0.5, 0.5]], "relaxed_in": "r²SCAN", "starting_structure": "a calculated one from the Alexandria database"}, "values": {"unscreened_plasma_energy_of_free_electrons_eV": 3.29, "least_unscreened_plasma_energy_over_polarisations_eV": 2.53, "polarisation_of_plasmon_and_onset": "along c", "lowest_plasmon_eV": 12.62, "interband_onset_eV": null, "reflectance_percent": {"450 nm": 56, "550 nm": 54, "633 nm": 51, "650 nm": 51}, "permittivity_at_633_nm": {"ε1": 7.7, "ε2": 23}, "dip_in_reflectance": {"wavelength_nm": 630, "reflectance_percent": 51}, "interband_ε2": {"0.5 eV": 55, "0.75 eV": 41, "1 eV": 42, "1.25 eV": 33, "1.5 eV": 26, "2 eV": 23, "3 eV": 21, "5 eV": 9.6}, "colour_CIELAB": {"L*": 78, "a*": -1, "b*": -3, "C*": 3}, "sunlight_absorbed_by_an_opaque_piece_percent": 43, "daylight_through_a_10_nm_film_percent": 18, "width_of_hyperbolic_range_eV": 0.0, "absorption_of_a_small_sphere_in_water_um2_per_um3": {"400 to 700 nm": 9.8, "700 to 1350 nm": 4.4}, "mean_interband_ε2_from_800_to_2500_nm": 38}, "ground_state": {"method": "r²SCAN", "program": "dft", "energy_above_hull_meV_per_atom": 70, "magnetic_order": "antiferromagnetic"}, "notes_on_the_results": {"notes": ["The free electrons' plasma energy is 3.29 eV (2.5 across c and 4.4 along c). The plasmon is given for light polarised along c, where the crystal conducts best. That polarisation's ε₁ first rises through zero at 1.38 eV, but with an ε₂ of 32 that is too damped to count as a plasmon. The lowest zero that is sharp, or has little loss, is the plasmon at 12.62 eV.", "For light polarised along c, the ε₂ of the transitions between bands is already over 1 at 0.3 eV, the lowest energy that is looked at, so no onset is given. A clear window, in which it stays under 1 just above the plasmon, is looked for only where the plasmon lies under 5 eV.", "At 633 nm, by axis, ε is 9.3 + 18i across c and 4.4 + 32i along c. Depending on the polarisation, it reflects 47% across c and 59% along c, a contrast of 12 points.", "The absorption of a small sphere of it in water has no strong, clear peak between 0.5 and 5 eV, but rises to 54 μm² per μm³ by 5 eV. The sphere's plasmon needs ε₁ near −3.5 and a small ε₂.", "From 0.3 eV, the lowest energy that is looked at, to 1.38 eV, ε₁ is negative for one polarisation and positive for another, and that is the widest of several such stretches. But to count as hyperbolic it has to be larger in size than ε₂ in both, and no such range is 0.05 eV wide. Within that stretch it comes nearest at 0.63 eV, where ε is 18 + 40i across c and −26 + 57i along c."]}, "run_times": {"this_property": ["r²SCAN single point with independent-particle optics (8 atoms, 2,304 k-points, 1,152-point k-mesh for the optics, 131 bands, k·p interpolation between the k-points, spin-polarised): 2.1 min on 16 vCPUs (AMD EPYC)."]}}